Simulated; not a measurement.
{"formula": "Mg2PdAu2", "space_group": "C2/m", "property": "relaxed structure and formation energy", "method": {"name": "r²SCAN", "program": "dft", "known_error": "On alloys and other crystals with few anions or none in our tests, it missed measured formation enthalpies by 0.05 eV per atom and volumes by 1.5% on average. Its competing phases and elements may have used any of our builds. Put on one zero, their energies agreed within 0.13 meV per atom in nine of ten, but about one magnetic run in fifty ended in another state."}, "notes": ["A learned potential took the relaxation's first steps, and DFT finished it. No distortion of lower symmetry was looked for, except any that an order of spins or orbitals brings, so the crystal may be unstable against one.", "The values with spin–orbit coupling rest on a further run, with no atom moved. All the others leave it out.", "The hull is built from a list of measured and predicted phases of these elements, in the same method. Most of those were relaxed by a learned potential and then loosely by DFT, which in a few left the potential's cell as it was.", "In our tests the cohesive energies of 22 transition metals missed by 0.4 eV per atom on average, and a compound carries its elements' errors in proportion.", "The states at the Fermi level are averaged over about 0.1 eV.", "The formation energy is relative to hcp Mg, fcc Pd (ferromagnetic in r²SCAN, unlike the real metal; the moments lower that metal by about 10 meV per Pd atom) and fcc Au.", "Our list of phases has no other structure of this formula, so none was compared."], "caution": "Some of these results are doubtful; see the notes after them.", "values": {"formation_energy_eV_per_atom": -0.551, "energy_above_hull_meV_per_atom": 54, "cohesive_energy_eV_per_atom": 3.42, "band_gap_eV": 0.0, "states_at_fermi_level_per_eV_per_atom": 0.24, "unenhanced_sommerfeld_coefficient_mJ_per_K2_per_mol_of_atoms": 0.57, "density_g_per_cm3": 10.9, "volume_Å3_per_atom": 16.73, "magnetic_order": "none", "formation_energy_with_spin_orbit_eV_per_atom": -0.558, "band_gap_with_spin_orbit_eV": 0.0, "states_at_fermi_level_with_spin_orbit_per_eV_per_atom": 0.25, "dimensions_of_bonding": 3, "is_polar": false, "nearest_neighbours_Å": {"Mg–Pd": 2.72, "Mg–Au": 2.74}, "neighbours": {"Mg": "3 Pd (1 at 2.72 and 2 at 2.75 Å), 5 Au (3 at 2.74, 1 at 2.75 and 1 at 3.26 Å) and 4 Mg (1 at 3.02, 1 at 3.12 and 2 at 3.17 Å)", "Pd": "6 Mg (2 at 2.72 and 4 at 2.75 Å) and 8 Au (2 at 2.99, 2 at 3.11 and 4 at 3.19 Å)", "Au": "5 Mg (3 at 2.74, 1 at 2.75 and 1 at 3.26 Å), 3 Au at 2.83 Å and 4 Pd (1 at 2.99, 1 at 3.11 and 2 at 3.19 Å)"}, "lowest_mixture_of_other_formulas": [{"formula": "MgPdAu2", "space_group": "P4/mmm", "share_of_atoms": 0.4, "formation_energy_eV_per_atom": -0.536, "structure_is_from": "Alexandria"}, {"formula": "Mg4PdAu3", "space_group": "R-3m", "share_of_atoms": 0.4, "formation_energy_eV_per_atom": -0.642, "structure_is_from": "Alexandria"}, {"formula": "Mg2PdAu", "space_group": "Fm-3m", "share_of_atoms": 0.2, "formation_energy_eV_per_atom": -0.668, "structure_is_from": "the Materials Project"}], "energy_above_that_mixture_meV_per_atom": 54}, "structure": {"cell": {"a": 7.67, "b": 4.52, "c": 5.411, "beta": 116.92}, "sites": [["Mg", "4i", 0.3941, 0, 0.187], ["Pd", "2a", 0, 0, 0], ["Au", "4i", 0.2069, 0, 0.62]], "relaxed_in": "r²SCAN", "before_relaxation": {"source": "a calculated one from the Alexandria database", "space_group": "C2/m", "cell": {"a": 7.779, "b": 4.537, "c": 5.494, "beta": 117.42}, "sites": [["Mg", "4i", 0.3949, 0, 0.187], ["Pd", "2a", 0, 0, 0], ["Au", "4i", 0.2065, 0, 0.6197]]}}, "notes_on_the_results": {"notes": ["In a separate calculation of its elastic constants at 0 K, a strain lowered the structure's energy, so it came out mechanically unstable. These values are for it undistorted.", "No lower state came from starting with parallel spins."]}, "run_times": {"relaxation_and_ground_state": ["The learned potential PET-MAD, first guess at the structure, which DFT may not use (5 atoms): 15 s on 4 vCPUs (AMD EPYC).", "r²SCAN single point, 4 runs (5 atoms): from 7 s (100 k-points, spin-polarised) to 14 s (384 k-points, spin-polarised, light settings) on 4 vCPUs, summing to 40 s.", "r²SCAN relaxation, 2 runs (5 atoms, 7 steps): 9 s (525 k-points) and 15 s (1,089 k-points) on 16 vCPUs (AMD EPYC).", "r²SCAN single point with band energies (5 atoms, 567 k-points, bands at 756 k-points): 8 s on 16 vCPUs (AMD EPYC).", "r²SCAN single point with density of states (5 atoms, 231 k-points, 1,848-point k-mesh for the density of states): 7 s on 16 vCPUs (AMD EPYC).", "r²SCAN+SOC single point with density of states (5 atoms, 231 k-points, 1,848-point k-mesh for the density of states): 20 s on 16 vCPUs (AMD EPYC).", "Together these used 19 vCPU-minutes."]}}